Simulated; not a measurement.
{"formula": "Ni4PtCu", "space_group": "Cmmm", "property": "relaxed structure and formation energy", "method": {"name": "r²SCAN", "program": "dft", "known_error": "On magnetic metals in our tests, it missed measured formation enthalpies by 0.08 eV per atom and volumes by 2% on average. Its competing phases and elements may have used any of our builds. Put on one zero, their energies agreed within 0.13 meV per atom in nine of ten, but about one magnetic run in fifty ended in another state."}, "notes": ["A learned potential took the relaxation's first steps, and DFT finished it. No distortion of lower symmetry was looked for, except any that an order of spins or orbitals brings, so the crystal may be unstable against one.", "The values with spin–orbit coupling rest on a further run, with no atom moved and the spins started along c. All the others leave it out.", "The hull is built from a list of measured and predicted phases of these elements, in the same method. Most of those were relaxed by a learned potential and then loosely by DFT, which in a few left the potential's cell as it was.", "In our tests the cohesive energies of 22 transition metals missed by 0.4 eV per atom on average, and a compound carries its elements' errors in proportion.", "The states at the Fermi level are averaged over about 0.1 eV.", "A label such as Ni1 counts that element's sites, in the structure's order.", "The formation energy is relative to ferromagnetic fcc Ni, fcc Pt and fcc Cu.", "Our list of phases has no other structure of this formula, so none was compared.", "r²SCAN can give a metal moments that are too large, or that the real one lacks, and can choose the wrong order."], "structure": {"cell": {"a": 3.602, "b": 10.775, "c": 3.58}, "sites": [["Ni", "4i", 0, 0.3274, 0], ["Ni", "4j", 0, 0.1734, 0.5], ["Pt", "2a", 0, 0, 0], ["Cu", "2c", 0.5, 0, 0.5]], "relaxed_in": "r²SCAN", "before_relaxation": {"source": "a calculated one from the Alexandria database", "space_group": "Cmmm", "cell": {"a": 3.646, "b": 10.832, "c": 3.63}, "sites": [["Ni", "4i", 0, 0.3277, 0], ["Ni", "4j", 0, 0.1727, 0.5], ["Pt", "2a", 0, 0, 0], ["Cu", "2c", 0.5, 0, 0.5]]}}, "values": {"formation_energy_eV_per_atom": -0.029, "energy_above_hull_meV_per_atom": 46, "cohesive_energy_eV_per_atom": 4.73, "band_gap_eV": 0.0, "states_at_fermi_level_per_eV_per_atom": 1.27, "unenhanced_sommerfeld_coefficient_mJ_per_K2_per_mol_of_atoms": 3.0, "density_g_per_cm3": 11.8, "volume_Å3_per_atom": 11.58, "magnetic_order": "ferromagnetic", "kind_of_order_is_decided_in_this_method": true, "net_moment_μB_per_formula_unit": 3.16, "formation_energy_with_spin_orbit_eV_per_atom": -0.026, "band_gap_with_spin_orbit_eV": 0.0, "states_at_fermi_level_with_spin_orbit_per_eV_per_atom": 1.3, "dimensions_of_bonding": 3, "is_polar": false, "nearest_neighbours_Å": {"Ni–Ni": 2.44, "Pt–Cu": 2.54}, "neighbours": {"Ni1": "8 Ni (2 at 2.44, 2 at 2.45 and 4 at 2.54 Å), 2 Cu at 2.58 Å and 2 Pt at 2.59 Å [cuboctahedron]", "Ni2": "8 Ni (4 at 2.44 and 4 at 2.54 Å), 2 Pt at 2.59 Å and 2 Cu at 2.59 Å [cuboctahedron]", "Pt": "4 Cu at 2.54 Å and 8 Ni at 2.59 Å [cuboctahedron]", "Cu": "4 Pt at 2.54 Å and 8 Ni (4 at 2.58 and 4 at 2.59 Å) [cuboctahedron]"}, "shortest_distances_of_other_pairs_Å": {"Pt–Pt": 3.58, "Cu–Cu": 3.58}, "lowest_mixture_of_other_formulas": [{"formula": "Ni3Pt", "space_group": "Pm-3m", "share_of_atoms": 0.444, "formation_energy_eV_per_atom": -0.09, "structure_is_from": "the Materials Project"}, {"formula": "Ni", "share_of_atoms": 0.333}, {"formula": "PtCu3", "space_group": "Pm-3m", "share_of_atoms": 0.222, "formation_energy_eV_per_atom": -0.158, "structure_is_from": "the Materials Project"}], "energy_above_that_mixture_meV_per_atom": 46}, "run_times": {"relaxation_and_ground_state": ["The learned potential PET-OMat, first guess at the structure, which DFT may not use (6 atoms): 9 s on 4 vCPUs (AMD EPYC).", "r²SCAN single point, 15 runs: from 11 s (6 atoms, 160 k-points, spin-polarised) to 79 s (12 atoms, 240 k-points, spin-polarised, light settings) on 4 vCPUs (AMD EPYC), summing to 8.2 min.", "r²SCAN single point, 8 runs (12 atoms, spin-polarised): from 13 s (240 k-points, light settings) to 35 s (672 k-points) on 16 vCPUs (AMD EPYC), summing to 2.9 min.", "r²SCAN relaxation, 4 runs (spin-polarised): from 12 s (6 atoms, 540 k-points, 5 steps) to 40 s (12 atoms, 288 k-points, 6 steps) on 16 vCPUs (AMD EPYC), summing to 92 s.", "r²SCAN single point, 3 runs (spin-polarised, light settings): from 63 s to 3.5 min (both of those: 6 atoms, 480 k-points) on 4 vCPUs (AMD EPYC), summing to 7.9 min.", "r²SCAN single point, 5 runs (12 atoms, spin-polarised, light settings): from 24 s to 3.1 min (both of those: 240 k-points) on 16 vCPUs (AMD EPYC), summing to 5.5 min.", "r²SCAN single point with band energies (6 atoms, 1,344 k-points, bands at 485 k-points, spin-polarised): 21 s on 16 vCPUs (AMD EPYC).", "r²SCAN single point with density of states (6 atoms, 256 k-points, 2,048-point k-mesh for the density of states, spin-polarised): 14 s on 16 vCPUs (AMD EPYC).", "r²SCAN+SOC single point with density of states (6 atoms, 256 k-points, 2,048-point k-mesh for the density of states): 32 s on 16 vCPUs (AMD EPYC).", "Together these used 4.0 vCPU-hours."]}}